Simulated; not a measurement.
{"formula": "Mg6AgZn", "space_group": "I4/mmm", "property": "optical response and colour of a metal", "method": {"name": "r²SCAN", "program": "dft", "known_error": "In our tests on 21 metals, its reflectance near 633 nm missed the measured one by 4 percentage points in the median, but by 19 to 28 in copper, TiN and AuAl₂, and in an earlier test by 38 in VN."}, "notes": ["The spectrum is that of independent particles, without local fields or spin–orbit coupling. The free electrons' damping isn't calculated, but taken as 0.1 eV. The transitions between bands are smeared by 0.1 eV, and their lifetimes, which would smooth peaks and dips, are left out.", "A reflectance is a flat surface's at normal incidence, and the colour is that of its mirror reflection in daylight. They and ε are means over polarisations. The film is free-standing and has that mean ε, and the sunlight is AM1.5G. The sphere is far smaller than the wavelength, and a value for a range is a mean over photon energy.", "The lowest plasmon is taken as the first energy at which ε₁ rises through zero with an ε₂ under 2, or under 5 if that zero is sharp. The strongest peak of energy loss can lie far higher. Over 8 eV ε₁ often grazes zero, so the plasmon can be many eV wide, and another zero could have counted. Its energy hasn't been tested against measurement."], "structure": {"cell": {"a": 4.686, "c": 14.643}, "sites": [["Mg", "4e", 0, 0, 0.2496], ["Mg", "8g", 0, 0.5, 0.1092], ["Ag", "2a", 0, 0, 0], ["Zn", "2b", 0, 0, 0.5]], "relaxed_in": "r²SCAN", "starting_structure": "a calculated one from the Alexandria database"}, "values": {"unscreened_plasma_energy_of_free_electrons_eV": 7.08, "least_unscreened_plasma_energy_over_polarisations_eV": 6.84, "polarisation_of_plasmon_and_onset": "none, as they are those of the mean ε", "lowest_plasmon_eV": 10.73, "interband_onset_eV": null, "reflectance_percent": {"450 nm": 89, "550 nm": 88, "633 nm": 86, "650 nm": 86}, "permittivity_at_633_nm": {"ε1": -32, "ε2": 16}, "interband_ε2": {"0.5 eV": 79, "0.75 eV": 62, "1 eV": 74, "1.25 eV": 48, "1.5 eV": 36, "2 eV": 15, "3 eV": 3.2, "5 eV": 0.76}, "plasmonic_quality_−ε1/ε2_at_633_nm": 2.0, "colour_CIELAB": {"L*": 95, "a*": 0, "b*": -1, "C*": 1}, "sunlight_absorbed_by_an_opaque_piece_percent": 14, "daylight_through_a_10_nm_film_percent": 19, "width_of_hyperbolic_range_eV": 0.0, "absorption_of_a_small_sphere_in_water_um2_per_um3": {"400 to 700 nm": 5.4, "700 to 1350 nm": 1.6}, "mean_interband_ε2_from_800_to_2500_nm": 58}, "ground_state": {"method": "r²SCAN", "program": "dft", "energy_above_hull_meV_per_atom": 42, "magnetic_order": "none"}, "notes_on_the_results": {"notes": ["The free electrons' plasma energy is 7.08 eV (7.2 across c and 6.8 along c). With the transitions between bands, the lowest plasmon lies at 10.73 eV, where the mean ε₁ rises through zero and ε₂, with the free electrons' part, is 0.37.", "The mean ε₂ of the transitions between bands is already over 1 at 0.3 eV, the lowest energy that is looked at, so no onset is given. But it falls under 1 higher up. Counting only energies below 5 eV, it stays there longest from 4.58 eV, and that stretch lasts up to 20 eV, as far as is looked. A clear window, in which it stays under 1 just above the plasmon, is looked for only where the plasmon lies under 5 eV.", "The absorption of a small sphere of it in water has no strong, clear peak between 0.5 and 5 eV, but rises to 546 μm² per μm³ by 5 eV. The sphere's plasmon needs ε₁ near −3.5 and a small ε₂."]}, "run_times": {"this_property": ["r²SCAN single point with independent-particle optics (8 atoms, 400 k-points, 200-point k-mesh for the optics, 95 bands, k·p interpolation between the k-points): 61 s on 4 vCPUs (AMD EPYC)."]}}